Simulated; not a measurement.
{"series": "Loss of NMe3 from M(NMe2)4(NMe3) as a neutral molecule, in the gas", "what_changes": "the central atom, M", "about": "These values are gathered from the members' own records, and the series may have further members that aren't given here. A pair of members is compared in the methods that have both. The methods disagree on it if two put it in opposite orders, each by more than any stated margin, and it's otherwise too close to tell if one is within that margin. Signs are counted likewise. A percentage is null where the mean size is within the margin. Agreement between methods doesn't show that they're right.", "quantities": [{"quantity": "the reaction's enthalpy at 298 K, in kJ/mol", "methods_and_checks": ["Single points, in Gaussian bases, on PBE0-D3(BJ) structures, with shared vibrational and spin–orbit terms. CCSD(T) is in a triple-zeta basis, with MP2's correction to quadruple zeta. A member may never have been made. The check that follows covers only the members that are marked as within it. On 25 measured binding enthalpies of neutral ligands (mostly CO on transition metals, and amines and ethers on group 13), ωB97M-V is off by a mean of 13 kJ/mol (12%), and misses the marks that were set beforehand."], "members": [{"member": "Ti(NMe2)4(NMe3)", "note": "In the lowest form found, NMe3 is only loosely held, over 1.3 times the sum of the covalent radii from the centre.", "ωB97M-V": 18.3, "PBE0-D3(BJ)": 17.5, "r²SCAN-D4": 16.0, "ωB97M(2)": 16.5}, {"member": "Hf(NMe2)4(NMe3)", "ωB97M-V": 44.8, "PBE0-D3(BJ)": 36.1, "r²SCAN-D4": 34.9, "ωB97M(2)": 44.2}], "agreement": {"margin": 4.0, "all methods": {"on_each_member's_sign": {"agree": 2, "disagree": 0}, "on_each_pair's_order": {"agree": 1, "disagree": 0}}, "PBE0-D3(BJ) against ωB97M-V": {"on_each_member's_sign": {"agree": 2, "disagree": 0}, "on_each_pair's_order": {"agree": 1, "disagree": 0}, "mean_difference": -4.75, "mean_absolute_difference_as_percent_of_the_mean_size": 15.1, "mean_absolute_difference_in_changes_between_members_as_percent_of_their_mean_size": 29.8}, "r²SCAN-D4 against ωB97M-V": {"on_each_member's_sign": {"agree": 2, "disagree": 0}, "on_each_pair's_order": {"agree": 1, "disagree": 0}, "mean_difference": -6.1, "mean_absolute_difference_as_percent_of_the_mean_size": 19.3, "mean_absolute_difference_in_changes_between_members_as_percent_of_their_mean_size": 28.7}, "ωB97M(2) against ωB97M-V": {"on_each_member's_sign": {"agree": 2, "disagree": 0}, "on_each_pair's_order": {"agree": 1, "disagree": 0}, "mean_difference": -1.2, "mean_absolute_difference_as_percent_of_the_mean_size": 3.8, "mean_absolute_difference_in_changes_between_members_as_percent_of_their_mean_size": 4.5}}}]}